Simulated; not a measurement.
{"series": "Knocking atoms off bare Ge(100), with buckled dimers (p(2×2)), then modified (added HF: 4 in the cell, or 3.1 per nm²), along the normal", "what_changes": "the kicked atoms", "about": "These values are gathered from the members' own records, and the series may have further members that aren't given here. A pair of members is compared in the methods that have both. The methods disagree on it if two put it in opposite orders, each by more than any stated margin, and it's otherwise too close to tell if one is within that margin. Signs are counted likewise. A percentage is null where the mean size is within the margin. Agreement between methods doesn't show that they're right.", "quantities": [{"quantity": "the least kick that takes it off, in eV", "methods_and_checks": ["Molecular dynamics in r²SCAN in VASP, on few k-points, with each threshold found to within 3%. Where surfaces are compared, each has one site, chosen for its few bonds to the host, and beside a foreign atom if any is. It needn't be the easiest site. A group's atoms all get the same velocity, and the threshold for a recoil of just one of them could be quite different. A sample was searched again in other functionals. Three thresholds in r²SCAN were checked against electron-beam damage. A threshold's largest part is the energy to free an atom, which was checked by 24 elements' cohesive energies, without zero-point or spin–orbit terms. In r²SCAN those are a mean of 0.36 eV (6%) off, and the differences between elements 0.51 eV (25%), of which 94% have the right sign. The three thresholds meet the marks that were set beforehand, but those differences miss theirs, of 20%, so a comparison between elemental solids is rough."], "members": [{"member": "F from atom 53, with 1 bond to Ge", "r²SCAN": 5.12, "PBEsol": 5.44, "RPBE": 4.87}, {"member": "GeF from atom 49, with 3 bonds to Ge", "note": "After a weaker kick it comes back while moving fast sideways, and might then bounce off.", "r²SCAN": 6.59}, {"member": "H from atom 52, with 1 bond to Ge", "r²SCAN": 3.23}]}, {"quantity": "the frozen removal energy, in eV", "methods_and_checks": ["In VASP, on few k-points. The energy to take the kicked atoms far away with every atom frozen, theirs and the slab's, as single points on the r²SCAN structure. The slab and the free atoms are each neutral, and each the lowest that a few starting spins led to. The other methods start from r²SCAN's electronic states, and only rVV10 has long-range dispersion. Nothing relaxes, so it's more than a desorption energy. It can't be measured."], "members": [{"member": "F from atom 53, with 1 bond to Ge", "r²SCAN": 4.82, "r²SCAN+rVV10": 4.86, "PBEsol": 5.2, "RPBE": 4.65, "HSE06": 4.69}, {"member": "GeF from atom 49, with 3 bonds to Ge", "r²SCAN": 5.05, "r²SCAN+rVV10": 5.23, "PBEsol": 5.02, "RPBE": 4.1, "HSE06": 5.12}, {"member": "H from atom 52, with 1 bond to Ge", "r²SCAN": 3.15, "r²SCAN+rVV10": 3.17, "PBEsol": 3.14, "RPBE": 2.93, "HSE06": 3.14}], "agreement": {"margin": 0.1, "all methods": {"on_each_member's_sign": {"agree": 3, "disagree": 0}, "on_each_pair's_order": {"agree": 2, "disagree": 1}}, "r²SCAN+rVV10 against r²SCAN": {"on_each_member's_sign": {"agree": 3, "disagree": 0}, "on_each_pair's_order": {"agree": 3, "disagree": 0}, "mean_difference": 0.08, "mean_absolute_difference_as_percent_of_the_mean_size": 1.8, "mean_absolute_difference_in_changes_between_members_as_percent_of_their_mean_size": 8.4}, "PBEsol against r²SCAN": {"on_each_member's_sign": {"agree": 3, "disagree": 0}, "on_each_pair's_order": {"agree": 2, "disagree": 1}, "mean_difference": 0.113, "mean_absolute_difference_as_percent_of_the_mean_size": 3.2, "mean_absolute_difference_in_changes_between_members_as_percent_of_their_mean_size": 21.6}, "RPBE against r²SCAN": {"on_each_member's_sign": {"agree": 3, "disagree": 0}, "on_each_pair's_order": {"agree": 2, "disagree": 1}, "mean_difference": -0.447, "mean_absolute_difference_as_percent_of_the_mean_size": 10.3, "mean_absolute_difference_in_changes_between_members_as_percent_of_their_mean_size": 41.1}, "HSE06 against r²SCAN": {"on_each_member's_sign": {"agree": 3, "disagree": 0}, "on_each_pair's_order": {"agree": 3, "disagree": 0}, "mean_difference": -0.0233, "mean_absolute_difference_as_percent_of_the_mean_size": 1.6, "mean_absolute_difference_in_changes_between_members_as_percent_of_their_mean_size": 10.5}}}]}